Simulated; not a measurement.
{"film": "amorphous In–Sb oxide (In:Sb = 5:1)", "defect": "one added H", "series": "Added H atoms in amorphous In–Sb oxide (In:Sb = 5:1), from site to site", "method": "Plane-wave PAW DFT in our DFT code, at the one k-point (¼, ¼, ¼) and at the film's own fixed lattice. r²SCAN found the structures, with the middle of a smooth cutoff at 330 eV in the searches and then at 540 eV. HSE06, DD-PBE0 and HISS are single points at those structures, at 510 eV. DD-PBE0 has 1/ε∞ = 0.25 of exact exchange, by the film's calculated ε∞, and HISS is a double range-separated hybrid. An even number of electrons was relaxed without spin, and then tested for a lower magnetic state in r²SCAN, but in the hybrids only at saddles with a narrow gap. \"HSE06, relaxed\" is no single point, but has each structure converged again in HSE06. At each charge DFT relaxed starting structures about the site, and for a full shell that stayed there a learned potential proposed more. The lowest form at the site was taken, which needn't be the lowest in the cell. Where hops were searched, it then settled, step by step, into any lower minimum that it reaches with its electrons kept, either over less than 0.2 eV or, if that minimum is no hop away, by a way no higher than its lowest hop. Values are for the settled form unless they say otherwise. H was searched throughout one sphere, of radius 3.5 Å about an O, so its forms lie at different places. At +1 it's a hydroxyl. At −1 it was searched as H⁻ on metal, and separately as a hydroxyl beside two electrons that metals trap within 4.2 Å of the H, and a level takes the lower of those in each method unless it says otherwise. That second search mostly began by drawing two metals together as the O between them made way, or by making room for a lone pair on any Sn, Sb or Ge. It had no learned potential, hops or settling, so how fast its form arises is unknown, and charge 0 wasn't started from it. A hop moves an O or H by over 1.5 Å to another site, or changes what an H is bonded to. It keeps any trapped electrons at every minimum and saddle on its way, and in r²SCAN has a barrier back of at least 0.15 eV. Its barrier is r²SCAN's highest saddle over the start, with no zero-point energy or correction for images. Where it has several, those within 0.1 eV of that one were tested too, and some lower ones, as where its prefactor is large. Its rate adds the waiting time over any of them that lengthens the wait by a quarter or more in some method. An untested one may still be the slowest. A rate is along that one way, and counts no time in any minimum but the start. A hop's end may fall further. A single hop may be undone, so these aren't the activation energies of diffusion. Climbing-image nudged elastic bands (NEBs) ran towards the likeliest neighbouring minima. A saddle was sought at each hump, and any that converged was relaxed down both sides, until saddles, or NEBs with no hump, joined the two ends, or a few rounds had run. The lowest hops found are given, with each sort of end in turn. Rates are from harmonic transition-state theory with quantum modes and no thermal expansion, times Skodje and Truhlar's tunnelling factor for a parabolic barrier. A prefactor is one saddle's rate divided by exp(−barrier/kT), so it includes the zero-point energy, which the barrier leaves out. Every method's rate has r²SCAN's prefactor, in which any other mode within 15 cm⁻¹ of zero counts as 15. The modes are the whole cell's, at the lower cutoff. Structures and charges are r²SCAN's. A metal counts as bonded to O and to H within 2.65 and 2.45 Å for In and 2.55 and 2.25 Å for Sb. A bond to O is broken or made if it passes that by 0.15 Å on both sides. Coordinates are in Å from the O, the vacant site, the H or the middle of two H.", "film's_making": "The film is modelled by 6 cubic and periodic cells of 160 atoms, with no surface and no hydrogen of their own. They're fully oxidised (In at +3, Sb at +5), so no cation dopes them, and they have no carriers. A learned potential cooled each from a melt, at 30 K/ps from 1,900 to 700 K, at no pressure. Its cations began mixed at random, and cells so small can't show whether they would separate. 4 more of this film's cells were dropped for an O–O bond. r²SCAN relaxed the cells to zero pressure, though a cube keeps a shear stress, mostly of 1 to 2 GPa, and aged them: it put a vacancy (neutral, and +2) or a proton at each O, or a hydride beside each metal atom, relaxed, undid that and relaxed again, and kept forms that were over 0.04 eV lower with no O–O or metal–metal bond. A wider search can still find lower ones. A sputtered or ALD film isn't made so, and its structure may differ.", "known_errors": "A random sample of defects was repeated, across some tens of amorphous oxides of In or Sn with various other cations. At the same structures, 55 r²SCAN barriers differed in VASP by 0.04 eV (root mean square; 5% of their mean). Against the RPA at the same structures, 227 barriers differed by 14% of their mean in r²SCAN, 8% in HSE06, 7% in DD-PBE0 and 18% in HISS (root mean squares). On average r²SCAN's were 7% lower, and HISS's 7% higher. The following tests are of the same methods in amorphous In–Ga–Zn oxides, and not in this film. At 34 sites r²SCAN's search was repeated with twice the effort and another seed. Of their 50 lowest barriers, 37 stayed within 0.05 eV. The rest moved by a median of 24%, and three several-fold, mostly as the defect began in another form. At the full cutoff and with opposite finite differences, 12 hops' r²SCAN prefactors moved by 0.08 of a decade (root mean square; 20%), but the harmonic approximation itself wasn't tested. Converged again in cells eight times as large, in r²SCAN at the lower cutoff, 61 barriers moved by 0.10 eV (root mean square; 12% of their mean), and most where the defect rearranges the film widely. Nine more had saddles whose filled level lay over r²SCAN's conduction edge or within 0.3 eV of it, and at least four of those ionised. Even with their electrons kept at the defect, the nine fell by 25% on average (17% in HSE06 at those structures), and two by over 75%. ", "lab_check": "Nothing that this method gives for defects in this film has been checked against measurements. Against six measured amorphous oxides with Sn or Mg, HSE06's gaps were on average 31% too narrow, and HISS's and DD-PBE0's 12 and 15% off (root mean squares). What follows is of the same method in oxides of In, Ga and Zn alone. We found no measurement of single hops in a film, or of H⁻'s, so only H⁺'s long-range diffusion was tested. For H⁺ in crystalline In₂O₃, HSE06's diffusivity at 450 °C was 6 times the measured one, within our bar of 30 times, but its activation energy was 44% (0.21 eV) too high, which misses our bar of 25%. In amorphous InGaZnO₄, HSE06's diffusivity (a geometric mean of eight cells) was off from four measured ones by a factor of 12 (from the logarithms' root mean square), within the bar of 30, being about 12 times too low at 100 °C and 19 times too high at 400. Its activation energy was 54% (0.44 eV) over the slope through those four, which misses the bar of 25%, and the other methods' were 46 to 68% over. The search was widened after the first comparison, in which HSE06 had a factor of 14 and 61%. The four are from one study, by way of a later paper's figure, of films rich in H whose ratio we took to be 1:1:1, and don't lie on one line: deuterium's slope up to 200 °C is 0.89 eV, and H's from 300 °C is 1.29. In crystalline ZnO, where we set no bar as measured slopes disagree, HSE06's diffusivity at 300 °C was about 85 times two measured ones, which traps may lower. Models of films' anneals and transistors' drift that were built on like calculations have missed their tests against measurements.", "cell": {"atoms": "In50 Sb10 O100", "side_Å": 12.76, "film's_density_g/cm³": 6.74}, "site": "cell 4, site 136, an O that was chosen at random, apart from its cell's others", "charges": [{"charge": "+1", "start": {"hydrogen_is": "a hydroxyl", "hydrogen": [{"nearest_O_Å": 1.005, "next_O_Å": 1.62, "between_those_O_Å": 2.62, "nearest_O's_metals": "In at 2.09 Å (5 O), In at 2.24 Å (6 O)", "Bader_charge_e": 0.61}]}, "search": "36 relaxations at neighbouring places, 68 NEBs and 56 saddles", "hops": [{"hop": "the proton moves to another O", "saddles_on_the_way": 5, "H_moves_Å": [4.78], "film's_change": {"furthest_move": "In by 0.91 Å", "move_over_0.5_Å": "4 In and 3 O", "bonds_broken": "5 In–O", "bonds_made": "6 In–O"}, "saddle": {"its_unstable_mode_moves_most": "H", "hydrogen": [{"nearest_O_Å": 1.117, "next_O_Å": 1.36, "between_those_O_Å": 2.41, "nearest_O's_metals": "In at 2.11 Å (5 O), In at 2.11 Å (6 O), In at 2.28 Å (6 O)", "Bader_charge_e": 0.6}], "atoms_within_3.5_Å_of_the_moving_H_xyz": "H 0.00 0.00 0.00; O 0.98 -0.54 0.03; O -0.76 1.12 0.05; In 1.28 1.71 -0.21; In -2.02 0.54 1.51; O 0.94 1.13 -2.20; In 1.18 -1.75 1.75; In 1.42 -1.74 -1.64; O -0.84 -1.43 2.43; O -2.82 -1.01 0.42; O 1.26 0.05 2.96; O 0.00 -3.13 -0.77; O -0.18 -1.33 -3.01; In -1.74 0.08 -2.87; In -1.84 -2.82 0.12", "imaginary_wavenumber_cm⁻¹": 386}, "end": {"hydrogen_is": "a hydroxyl", "hydrogen": [{"nearest_O_Å": 0.968, "next_O_Å": 2.11, "between_those_O_Å": 2.78, "nearest_O's_metals": "In at 2.11 Å (6 O), In at 2.25 Å (5 O)", "Bader_charge_e": 0.58}]}, "end_over_the_start_eV": {"r²SCAN": -0.1, "HSE06": -0.11, "DD-PBE0": -0.11, "HISS": -0.12, "HSE06, relaxed": -0.11}, "barrier_eV": {"r²SCAN": 0.81, "HSE06": 0.79, "DD-PBE0": 0.8, "HISS": 0.83}, "barrier's_range_across_methods": {"eV": 0.03, "percent_of_their_mean": 4}, "zero-point_change_eV": -0.08, "rates": {"100 °C": {"prefactor_THz": 65.0, "log10_of_the_rate_per_second": {"r²SCAN": 2.9, "HSE06": 3.1, "DD-PBE0": 3.0, "HISS": 2.7}, "range_in_decades": 0.5, "H's_rate_over_D's": 2.4}, "250 °C": {"prefactor_THz": 34.0, "log10_of_the_rate_per_second": {"r²SCAN": 5.8, "HSE06": 5.9, "DD-PBE0": 5.8, "HISS": 5.6}, "range_in_decades": 0.3, "H's_rate_over_D's": 1.9}, "400 °C": {"prefactor_THz": 24.0, "log10_of_the_rate_per_second": {"r²SCAN": 7.3, "HSE06": 7.4, "DD-PBE0": 7.4, "HISS": 7.2}, "range_in_decades": 0.3, "H's_rate_over_D's": 1.6}}, "notes": ["At the saddle, a run in relaxed HSE06 failed."]}, {"hop": "the proton moves to another O", "saddles_on_the_way": 2, "H_moves_Å": [2.64], "film's_change": {"furthest_move": "In by 0.97 Å", "move_over_0.5_Å": "3 In and 3 O", "bonds_broken": "5 In–O", "bonds_made": "5 In–O"}, "saddle": {"its_unstable_mode_moves_most": "H", "hydrogen": [{"nearest_O_Å": 1.106, "next_O_Å": 1.38, "between_those_O_Å": 2.46, "nearest_O's_metals": "In at 2.14 Å (5 O), In at 2.36 Å (6 O), In at 2.42 Å (6 O), In at 2.63 Å (6 O)", "Bader_charge_e": 0.61}], "atoms_within_3.5_Å_of_the_moving_H_xyz": "H 0.00 0.00 0.00; O -1.07 -0.12 -0.23; O 1.25 0.50 0.29; In -0.91 2.00 -0.30; O 1.21 -1.37 -1.86; In 2.17 -1.46 0.07; In -1.40 -1.40 1.72; In -0.38 0.01 -2.76; O 0.18 1.99 -2.08; O -0.16 -0.13 2.95; O -0.98 -2.97 0.37; In 2.09 1.95 1.51; O -1.45 -1.72 -2.49; In -0.06 -3.04 -1.44; O -2.23 2.18 1.32; In -3.10 -0.94 -1.28; O 1.84 -2.21 2.00", "imaginary_wavenumber_cm⁻¹": 304}, "end": {"hydrogen_is": "a hydroxyl", "hydrogen": [{"nearest_O_Å": 0.98, "next_O_Å": 1.87, "between_those_O_Å": 2.81, "nearest_O's_metals": "In at 2.18 Å (6 O), In at 2.27 Å (6 O), In at 2.33 Å (5 O)", "Bader_charge_e": 0.58}]}, "end_over_the_start_eV": {"r²SCAN": 0.38, "HSE06": 0.37, "DD-PBE0": 0.37, "HISS": 0.36, "HSE06, relaxed": 0.37}, "barrier_eV": {"r²SCAN": 0.97, "HSE06": 1.02, "DD-PBE0": 1.02, "HISS": 1.14, "HSE06, relaxed": 1.03}, "barrier's_range_across_methods": {"eV": 0.17, "percent_of_their_mean": 16}, "zero-point_change_eV": -0.12, "rates": {"100 °C": {"prefactor_THz": 570.0, "log10_of_the_rate_per_second": {"r²SCAN": 1.7, "HSE06": 1.0, "DD-PBE0": 1.0, "HISS": -0.6, "HSE06, relaxed": 0.8}, "range_in_decades": 2.3, "H's_rate_over_D's": 2.5}, "250 °C": {"prefactor_THz": 250.0, "log10_of_the_rate_per_second": {"r²SCAN": 5.1, "HSE06": 4.6, "DD-PBE0": 4.6, "HISS": 3.4, "HSE06, relaxed": 4.4}, "range_in_decades": 1.6, "H's_rate_over_D's": 1.9}, "400 °C": {"prefactor_THz": 160.0, "log10_of_the_rate_per_second": {"r²SCAN": 7.0, "HSE06": 6.6, "DD-PBE0": 6.6, "HISS": 5.7, "HSE06, relaxed": 6.5}, "range_in_decades": 1.3, "H's_rate_over_D's": 1.7}}}, {"hop": "the proton moves to another O", "saddles_on_the_way": 5, "H_moves_Å": [5.49], "film's_change": {"furthest_move": "In by 0.89 Å", "move_over_0.5_Å": "3 In and 2 O", "bonds_broken": "4 In–O", "bonds_made": "4 In–O"}, "saddle": {"its_unstable_mode_moves_most": "H", "hydrogen": [{"nearest_O_Å": 1.133, "next_O_Å": 1.3, "between_those_O_Å": 2.38, "nearest_O's_metals": "In at 2.15 Å (5 O), In at 2.21 Å (6 O), In at 2.35 Å (6 O)", "Bader_charge_e": 0.61}], "atoms_within_3.5_Å_of_the_moving_H_xyz": "H 0.00 0.00 0.00; O 0.18 -0.59 0.95; O 0.18 0.95 -0.87; In 0.45 1.74 1.10; In 0.78 -2.08 -0.55; O -0.85 -1.51 -1.90; O 2.75 1.15 0.37; O 2.12 -1.09 -1.89; In 2.31 1.02 -1.72; O -1.55 1.93 1.85; In -2.50 -0.17 -1.84; In 0.61 -1.71 2.74; In -0.45 2.75 -1.78; O -0.61 -3.40 0.28; O -3.13 -0.97 1.15", "imaginary_wavenumber_cm⁻¹": 589}, "end": {"hydrogen_is": "a hydroxyl", "hydrogen": [{"nearest_O_Å": 0.986, "next_O_Å": 1.68, "between_those_O_Å": 2.65, "nearest_O's_metals": "In at 2.12 Å (6 O), In at 2.16 Å (6 O), In at 2.29 Å (6 O)", "Bader_charge_e": 0.61}]}, "end_over_the_start_eV": {"r²SCAN": 0.23, "HSE06": 0.23, "DD-PBE0": 0.23, "HISS": 0.19}, "barrier_eV": {"r²SCAN": 1.0, "HSE06": 1.03, "DD-PBE0": 1.04, "HISS": 1.07, "HSE06, relaxed": 1.03}, "barrier's_range_across_methods": {"eV": 0.07, "percent_of_their_mean": 7}, "zero-point_change_eV": -0.13, "rates": {"100 °C": {"prefactor_THz": 910.0, "log10_of_the_rate_per_second": {"r²SCAN": 1.4, "HSE06": 1.0, "DD-PBE0": 1.0, "HISS": 0.5, "HSE06, relaxed": 1.0}, "range_in_decades": 0.9, "H's_rate_over_D's": 3.4}, "250 °C": {"prefactor_THz": 350.0, "log10_of_the_rate_per_second": {"r²SCAN": 4.9, "HSE06": 4.6, "DD-PBE0": 4.6, "HISS": 4.2, "HSE06, relaxed": 4.6}, "range_in_decades": 0.7, "H's_rate_over_D's": 2.4}, "400 °C": {"prefactor_THz": 210.0, "log10_of_the_rate_per_second": {"r²SCAN": 6.8, "HSE06": 6.6, "DD-PBE0": 6.6, "HISS": 6.3, "HSE06, relaxed": 6.6}, "range_in_decades": 0.5, "H's_rate_over_D's": 2.0}}, "notes": ["At the end, relaxing in HSE06 led to another structure, with a move of 0.9 Å, so that has no value."]}]}, {"charge": "−1", "start": {"hydrogen_is": "H on metal", "hydrogen": [{"nearest_O_Å": 2.531, "its_metals": "In at 1.90 Å (5 O), In at 1.93 Å (5 O)", "Bader_charge_e": -0.44}]}, "search": "22 relaxations at neighbouring places, 18 NEBs and 21 saddles", "ionising": "It can give electrons to the conduction band, as it becomes a hydroxyl. In r²SCAN the lowest such way found has its top 0.72 eV over the start. That is only an upper bound, and has no rate, since the band lies well over its true edge at this k-point.", "hops": [{"hop": "H moves among the metals", "saddles_on_the_way": 3, "H_moves_Å": [3.16], "film's_change": {"furthest_move": "O by 1.14 Å", "move_over_0.5_Å": "8 O and 2 In", "bonds_broken": "5 In–O", "bonds_made": "6 In–O"}, "saddle": {"its_unstable_mode_moves_most": "H", "hydrogen": [{"nearest_O_Å": 2.368, "its_metals": "In at 1.90 Å (5 O), In at 2.16 Å (5 O)", "Bader_charge_e": -0.45}], "atoms_within_3.5_Å_of_the_moving_H_xyz": "H 0.00 0.00 0.00; In -0.77 1.33 -1.11; In 1.75 -0.95 -0.85; O -0.73 -0.63 2.16; O 1.60 1.14 -1.46; In -1.67 -1.83 0.71; O -1.85 -0.28 -1.86; O 1.21 -2.27 0.79; In 1.82 2.21 0.42; O 2.63 0.27 1.33; O -2.47 1.80 0.05; O 0.78 -1.49 -2.67; O 0.08 2.69 1.82; In 1.21 -1.45 2.70; In -0.76 1.17 3.15; O 0.00 3.42 -0.62", "imaginary_wavenumber_cm⁻¹": 71}, "end": {"hydrogen_is": "H on metal", "hydrogen": [{"nearest_O_Å": 2.48, "its_metals": "In at 1.82 Å (4 O), In at 2.02 Å (4 O)", "Bader_charge_e": -0.41}]}, "end_over_the_start_eV": {"r²SCAN": 0.17, "HSE06": 0.04, "DD-PBE0": 0.05, "HISS": 0.0, "HSE06, relaxed": -0.01}, "barrier_eV": {"r²SCAN": 0.53, "HSE06": 0.44, "DD-PBE0": 0.44, "HISS": 0.44, "HSE06, relaxed": 0.3}, "barrier's_range_across_methods": {"eV": 0.23, "percent_of_their_mean": 54}, "zero-point_change_eV": -0.01, "rates": {"100 °C": {"prefactor_THz": 36.0, "log10_of_the_rate_per_second": {"r²SCAN": 6.4, "HSE06": 7.6, "DD-PBE0": 7.6, "HISS": 7.7, "HSE06, relaxed": 9.5}, "range_in_decades": 3.1, "H's_rate_over_D's": 1.2}, "250 °C": {"prefactor_THz": 35.0, "log10_of_the_rate_per_second": {"r²SCAN": 8.5, "HSE06": 9.3, "DD-PBE0": 9.3, "HISS": 9.3, "HSE06, relaxed": 10.7}, "range_in_decades": 2.2, "H's_rate_over_D's": 1.1}, "400 °C": {"prefactor_THz": 35.0, "log10_of_the_rate_per_second": {"r²SCAN": 9.6, "HSE06": 10.2, "DD-PBE0": 10.2, "HISS": 10.3, "HSE06, relaxed": 11.3}, "range_in_decades": 1.7, "H's_rate_over_D's": 1.1}}}, {"hop": "from H on metal to a hydroxyl", "saddles_on_the_way": 2, "H_moves_Å": [1.49], "film's_change": {"furthest_move": "O by 1.12 Å", "move_over_0.5_Å": "1 O and 3 In", "bonds_broken": "5 In–O", "bonds_made": "4 In–O"}, "saddle": {"its_unstable_mode_moves_most": "H", "hydrogen": [{"nearest_O_Å": 1.464, "its_metals": "In at 2.04 Å (5 O), In at 2.15 Å (5 O)", "Bader_charge_e": -0.1}], "atoms_within_3.5_Å_of_the_moving_H_xyz": "H 0.00 0.00 0.00; O -0.47 -1.06 0.89; In 1.64 1.14 -0.40; In -0.80 0.74 -1.86; In -0.78 0.34 2.46; O 2.62 -0.61 0.58; O 1.47 0.07 -2.41; O -1.51 -1.23 -2.21; O -2.62 1.19 -0.90; In 1.36 -2.09 1.72; In -1.77 -2.49 -0.33; O 0.18 2.98 0.74; In 1.92 -1.99 -1.86; O -2.24 1.74 1.80; O 1.34 -3.11 -0.13; O -0.52 2.94 -1.64; O 2.31 1.92 1.62; O 1.59 -0.36 3.03", "imaginary_wavenumber_cm⁻¹": 1156}, "end": {"hydrogen_is": "a hydroxyl", "hydrogen": [{"nearest_O_Å": 0.989, "next_O_Å": 2.81, "between_those_O_Å": 3.17, "nearest_O's_metals": "In at 2.18 Å (6 O), In at 2.36 Å (6 O), In at 2.39 Å (6 O)", "Bader_charge_e": 0.47}], "trapped_electrons": {"of_the_highest_filled_level": "In with 5 O has 12% (and gains 0.47 e), In with 5 O has 8% (and gains 0.38 e)", "closest_of_those_metals": "In–In at 2.84 Å, against 3.38 in the perfect film"}}, "end_over_the_start_eV": {"r²SCAN": 0.02, "HSE06": 0.0, "DD-PBE0": 0.03, "HISS": 0.32, "HSE06, relaxed": -0.03}, "barrier_eV": {"r²SCAN": 0.68, "HSE06": 0.74, "DD-PBE0": 0.75, "HISS": 0.99, "HSE06, relaxed": 0.73}, "barrier's_range_across_methods": {"eV": 0.3, "percent_of_their_mean": 39}, "zero-point_change_eV": -0.09, "rates": {"100 °C": {"prefactor_THz": 250.0, "log10_of_the_rate_per_second": {"HSE06": 4.4, "DD-PBE0": 4.3, "HISS": 1.1, "HSE06, relaxed": 4.5}, "range_in_decades": 3.4, "H's_rate_over_D's": 3.4}, "250 °C": {"prefactor_THz": 91.0, "log10_of_the_rate_per_second": {"HSE06": 6.8, "DD-PBE0": 6.8, "HISS": 4.5, "HSE06, relaxed": 6.9}, "range_in_decades": 2.4, "H's_rate_over_D's": 2.1}, "400 °C": {"prefactor_THz": 61.0, "log10_of_the_rate_per_second": {"HSE06": 8.3, "DD-PBE0": 8.2, "HISS": 6.4, "HSE06, relaxed": 8.3}, "range_in_decades": 1.9, "H's_rate_over_D's": 1.8}}, "notes": ["At the saddle, in r²SCAN, the highest filled level lies over the conduction edge or within 0.3 eV of it, so in a larger cell the band may take its electrons.", "At the end, in r²SCAN and HSE06, the highest filled level lies over the conduction edge or within 0.3 eV of it, so in a larger cell the band may take its electrons."]}]}], "note_on_the_runs": "A run of rough relaxations has up to four, with the time of all and the steps of the longest.", "run_times": ["rough r²SCAN relaxations of a search, in our DFT code, 16 runs (161 atoms): 326 to 1,857 s each on 4 vCPUs (AMD EPYC, AMD EPYC 9755, Intel Xeon).", "rough r²SCAN bands, with their saddles and descents, in our DFT code, 86 runs (161 atoms): 221 to 7,986 s each on 4 vCPUs (AMD EPYC, Intel Xeon).", "r²SCAN saddle search and single point, in our DFT code, 6 runs (161 atoms): 181 to 395 s each on 8 vCPUs (AMD EPYC, AMD EPYC 9755, Intel Xeon, Intel Xeon 6975P-C).", "single points in HSE06, DD-PBE0, HISS, with the search for lower states, in our DFT code, 10 runs (161 atoms): 38 to 53 s each on one H100.", "r²SCAN relaxation and single point, in our DFT code, 5 runs (161 atoms): 214 to 340 s each on 8 vCPUs (AMD EPYC 9755, Intel Xeon).", "HSE06 relaxation and single point, in our DFT code, 5 runs (161 atoms): 22 to 28 s each on one H100.", "the whole cell's rough r²SCAN force constants, by finite differences, in our DFT code, 8 runs (161 atoms): 161 to 205 s each on one H100.", "HSE06 saddle search and single point, in our DFT code, 4 runs (161 atoms): 30 to 52 s each on one H100.", "single points in r²SCAN, HSE06, DD-PBE0, HISS, with the search for lower states, in our DFT code, 2 runs (161 atoms): 49 to 51 s each on one H100."]}